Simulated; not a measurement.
{"formula": "ZnIn2Se2S2", "space_group": "P1", "property": "large polarons", "method": {"name": "r²SCAN+rVV10, by Fröhlich's model and Feynman's solution of it, from the band masses, the Born charges and the vibrations at Γ, with the response to a field in r²SCAN", "program": "dft", "known_error": "In our tests on six simple semiconductors and halides, the electrons' coupling lay within 20% of the value that follows from measurements in five (listed by Devreese, arXiv:cond-mat/0004497) and was half of it in CuCl (whose measured phonon we took from memory), and holes, edges of d or f bands and compounds of Pb, Bi or Po weren't tested."}, "notes": ["Spin–orbit coupling is left out. Where an edge is made of the levels of In or Se, other than s levels, it can change that carrier's mass severalfold, and the other values change with the mass.", "Masses are in electron masses, at the polar phonons' energy from each band edge, and α is the Fröhlich coupling. The model leaves out short-range forces, which can trap a carrier whatever its α.", "The remaining notes are on the crystal's structure and ground state.", "The gap in r²SCAN+rVV10 is typically 20 to 30% too narrow, by our tests."], "structure": {"cell": {"a": 5.554, "b": 5.603, "c": 6.878, "alpha": 113.34, "beta": 113.83, "gamma": 89.97}, "sites": [["Zn", "1a", 0, 0, 0], ["In", "1a", 0.5019, 0.4864, 0.0034], ["In", "1a", 0.7421, 0.2404, 0.5018], ["Se", "1a", 0.1322, 0.6447, 0.7328], ["Se", "1a", 0.9236, 0.8591, 0.2698], ["S", "1a", 0.3499, 0.3689, 0.2528], ["S", "1a", 0.6189, 0.0925, 0.7507]], "relaxed_in": "r²SCAN+rVV10", "starting_structure": "a calculated one from the Open Quantum Materials Database"}, "values": {"electron_frohlich_coupling": 0.51, "electron_polaron_binding_meV": 16, "electron_polaron_mass_m_e": 0.2, "hole_frohlich_coupling": 1.03, "hole_polaron_binding_meV": 31, "hole_polaron_mass_m_e": 0.68, "mean_longitudinal_polar_phonon_meV": 30}, "ground_state": {"method": "r²SCAN+rVV10", "program": "dft", "energy_above_hull_meV_per_atom": 18, "magnetic_order": "none"}, "notes_on_the_results": {"notes": ["ε∞ is 6.23 and ε₀ is 9.60, and 1/ε∞ − 1/ε₀, as a mean over directions, is 0.0562. The longitudinal polar modes that screen most lie between 15 and 42 meV.", "Electrons, at Γ: the conductivity mass is 0.18, and α uses ⟨√m⟩² = 0.18. Summed over the polar modes, α is 0.51, and with a mean phonon of 30 meV the length √(ħ/2mω) is 26.7 Å. The polaron is bound by 15.6 meV, and its mass is 0.20.", "Holes, at Γ: the conductivity mass is 0.51, and α uses ⟨√m⟩² = 0.69. Summed over the polar modes, α is 1.03, and with a mean phonon of 30 meV the length √(ħ/2mω) is 13.5 Å. The polaron is bound by 31.3 meV, and its mass is 0.68. With the band's anisotropy, the coupling adds to the polaron's mass, to first order, as α = 1.55 would in a round band. By direction and band, the masses run from about 0.14 to 3.8 or more, so one mass stands for them only roughly.", "Each band within 0.12 eV of an edge is calculated out to 0.4 Å⁻¹ from it, and interpolated smoothly between the calculated directions. The conductivity mass is from the carriers' mean squared speed in those bands, by Boltzmann's weights. Their kT is set to two fifths of the phonons' energy, so that a parabolic band's current would be carried at that energy.", "For the coupling and the range of masses, a band is taken as a parabola in each direction, which understates α and the polaron's mass where it flattens further out. Where it doesn't reach the phonons' energy, the parabola is fitted where it comes nearest to that, and is rough. In the coupling, a split-off band counts by its Boltzmann factor at 300 K, or is left out if it's over 0.04 eV away and flat in some direction. A polaron's mass is the conductivity mass times the factor that Feynman's whole solution gives for the ellipsoid that best fits its band."]}, "run_times": {"this_property": ["r²SCAN+rVV10 finite-difference Γ-point phonons with their ground state (7 atoms, 96 k-points): 3.0 min on 16 vCPUs (Intel Xeon).", "r²SCAN DFPT permittivity and Born charges with their ground state (7 atoms, 96 k-points, 294-point k-mesh for the density and further k-points of its own for the field's response): 67 s on 16 vCPUs (AMD EPYC).", "r²SCAN+rVV10 single point with band energies (7 atoms, 4×4×4 k-mesh, bands at 189 k-points): 12 s on 16 vCPUs (Intel Xeon).", "Together these used 68 vCPU-minutes."]}}